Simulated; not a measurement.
{"formula": "AuCl5", "space_group": "Cmcm", "property": "Bader charges", "method": {"name": "r²SCAN+rVV10, with Bader's analysis of the density", "program": "our DFT code", "known_error": "In our tests on over 100 crystals, our DFT code's and VASP's mean charges of an element differed by 0.01 e in the median, and by about 0.3 e at most, in perchlorates, where our DFT code's match a calculation with all the electrons."}, "notes": ["Sites are numbered by element in the order of the structure's list, and are given only where an element's atoms differ by 0.05 e or more.", "A Bader charge is not an oxidation state: in a salt it's usually smaller, and in an alloy it also counts how the atoms share the space.", "Our own script averages the atoms' charges, and gives any maximum of the density on a bond between two like atoms of a non-metal or metalloid to those atoms.", "The values leave out spin–orbit coupling.", "The remaining notes are on the crystal's structure and ground state.", "DFT overbinds the Cl₃⁻ ion. In our test of the free ion, Cl⁻ and Cl₂ bind by 1.07 eV in CCSD(T), but by 1.50 in r²SCAN and 1.29 in HSE06. So a crystal that holds it can seem more stable than it is, by about that difference for each ion. In our tests on three salts of Br₃⁻ and I₃⁻, which are measured from the solid halogens, r²SCAN and HSE06 differed by under 0.1 eV, against 0.6 to 0.7 for those of F₃⁻."], "caution": "The crystal's structure or ground state is in some doubt; see the notes after the results.", "structure": {"cell": {"a": 7.637, "b": 7.601, "c": 11.152}, "sites": [["Au", "4c", 0, 0.2822, 0.25], ["Cl", "4a", 0, 0, 0], ["Cl", "8f", 0, 0.2918, 0.0435], ["Cl", "8g", 0.2, 0.7725, 0.25]], "relaxed_in": "r²SCAN+rVV10", "starting_structure": "a calculated one from the Open Quantum Materials Database"}, "values": {"mean_charges_e": {"Au": 0.87, "Cl": -0.17}, "charges_of_unlike_sites_e": {"Cl1": 0.07, "Cl2": -0.09, "Cl3": -0.37}, "mean_basin_volumes_Å3": {"Au": 21.7, "Cl": 28.0}}, "ground_state": {"method": "r²SCAN+rVV10", "program": "our DFT code", "energy_above_hull_meV_per_atom": 65, "magnetic_order": "none"}, "notes_on_the_results": {"notes": ["The remaining notes are on the crystal's structure and ground state.", "The crystal's relaxation began in space group Cmc2_1 with 12 atoms in the primitive cell, and ended within 0.03 Å of the higher symmetry of space group Cmcm.", "In our tests on compounds of Rh, Ir, Pd, Pt or Au with oxygen or a halogen, so narrow a gap in r²SCAN+rVV10 was typically 45 to 65% narrower than HSE06's, which may itself be too wide."]}, "run_times": {"this_property": ["Our DFT code, r²SCAN+rVV10 single point with Bader charges (12 atoms, 144 k-points): 45 s on 4 vCPUs (Intel Xeon)."]}}